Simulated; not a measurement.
{"formula": "Fr2LiMoI6", "space_group": "Fm-3m", "property": "magnetocrystalline anisotropy and orbital moments", "method": {"name": "r²SCAN with spin–orbit coupling, in the projected form, by second variation", "program": "dft", "known_error": "On insulators with first-row d³ or high-spin d⁵ ions in our tests, it missed the measured anisotropy by up to 0.35 meV per magnetic atom. On eight of those in the DFT code, second variation missed by up to 0.13 meV, which was half of that crystal's measured value, and gave the wrong sign for one with a tiny anisotropy. r²SCAN has no unique form for spins that can tilt. On 60 random magnets with small cells, in the DFT code but with older PAW data and coarser k-meshes, the spin–orbit part in its multicollinear form, which we trust less, differed from the projected form's by a median of 21%, and had the other sign for 6. In the projected form, second variation came within 10% of self-consistent runs for 56 of the 58 of those that had both."}, "notes": ["Spin–orbit coupling is added to the collinear state by second variation. In r²SCAN the spin moments within atomic spheres are Mo ±2.38 μB. This calculation leaves out the U, so its moments and gap differ from the ground state's. Without spin–orbit coupling, and on a rough k-mesh, the gap is about 1.9 eV.", "With so heavy an element, second variation can be a third off a self-consistent result.", "With 4d and 5d ions we have set three insulators against measurements, whose sizes are uncertain by a factor of two or three. For SrRu₂O₆ and NaOsO₃ r²SCAN gave the measured easy axis, but a smaller size, by up to about five times, or fifteen with canting left out. For (NH₄)₂ReF₆, with rubidium standing in for its ammonium, it gave about twice the size that a powder's susceptibility suggests, and the other sign.", "The anisotropy is for 0 K, and includes the dipolar energy. We haven't tested the orbital moments against measurements.", "The remaining notes are on the crystal's structure and ground state.", "Nearly all the compounds of Fr from which the hull is built are copies of like elements' compounds, so a missing competing phase is likelier than usual.", "r²SCAN+U+rVV10 can choose the wrong magnetic order, or give one to a crystal that really has none."], "caution": "The crystal's structure or ground state is in some doubt; see the notes after the results.", "structure": {"cell": {"a": 11.637}, "sites": [["Fr", "8c", 0.25, 0.25, 0.25], ["Li", "4a", 0, 0, 0], ["Mo", "4b", 0.5, 0.5, 0.5], ["I", "24e", 0.256, 0, 0]], "relaxed_in": "r²SCAN+U+rVV10 (U = 2.7 eV on Mo)", "starting_structure": "a guess, made by putting other elements into another crystal's structure, with its cell estimated from like compounds, by learned potentials and a fit to DFT's volumes"}, "values": {"anisotropy_constant_MJ_per_m3": -0.036, "anisotropy_energy_meV_per_magnetic_atom": -0.089, "easy_plane_at_right_angles_to": "c", "direction_is_clear_of_the_known_error": false, "orbital_moments_μB": {"spins along c": {"Mo": 0.04}, "spins along a": {"Mo": 0.04}}}, "ground_state": {"method": "r²SCAN+U+rVV10", "program": "dft", "energy_above_hull_meV_per_atom": 22, "magnetic_order": "antiferromagnetic"}, "notes_on_the_results": {"notes": ["In the calculated order, spins are opposed in 2/3 of the Mo–Mo pairs at 8.23 Å and in none at 11.64 Å. The real crystal's pattern can be another.", "The spins come out lying in the plane at right angles to c. Along c they cost 0.089 meV per magnetic atom more, so K = −0.0360 MJ/m³, to within about 0.0009 from the k-points and their smearing. In our tests on insulators semilocal functionals have missed by as much as this K, so which direction is easiest is in some doubt. The order has less symmetry than the crystal, and this is for the domain whose spins are reversed by the shortest step along [011] and kept by that along [110].", "In meV per magnetic atom, the energy along a less that along c is made of −0.085 from spin–orbit coupling in second variation and −0.004 from the dipolar fields between the atoms (without a sample's shape). Half the change in each element's spin–orbit energy is Fr +0.011, Li +0.000, Mo −0.014, I −0.086. That splits what two elements cause together equally between them, and would add up to the first part if second order were exact.", "Orbital moments are means over a site's atoms, projected on orthogonalised (Löwdin) atomic orbitals, in second variation, and positive where parallel to the atom's spin.", "The dipolar part is summed over the spin density of the run without spin–orbit coupling. It leaves out each atom's field on itself, taking an atom to be all the points that lie nearest to it.", "In its projected form, r²SCAN sees the spin density only along the direction that is being tested, so a tilt of the spins away from that direction has no exchange field.", "The finest k-mesh has 144 points, with a smearing of 0.05 eV. The directions are compared by their free energies at that smearing. The PAW data and the cutoff, of 495 eV, are the defaults of the DFT code.", "The remaining notes are on the crystal's structure and ground state.", "The ground state's band edges weren't searched for again with spin–orbit coupling, so its gap with that may be too wide.", "The gap in r²SCAN+U+rVV10 may be too narrow, but a U on Mo or W can also open a gap in a crystal that is really a metal."]}, "run_times": {"this_property": ["r²SCAN single point (20 atoms, 18 k-points, spin-polarised): 35 s on 8 vCPUs (Intel Xeon).", "NumPy and SciPy, dipolar sum over the spin density: 25 s on 8 vCPUs (Intel Xeon).", "r²SCAN single point with force-theorem magnetic anisotropy, continued from the converged state, 2 runs (20 atoms, 18 k-points, spin-polarised): 2.3 min and 5.1 min (144-point k-mesh for the non-self-consistent bands) on 8 vCPUs (Intel Xeon).", "Together these used 67 vCPU-minutes."]}}